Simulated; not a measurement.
{"formula": "Rb2HgTeS", "space_group": "P2_1/m", "property": "refractive index and optical absorption", "method": {"name": "r²SCAN+rVV10 by independent particles, moved to HSE06's gap, without excitons, local fields, phonons or spin–orbit coupling", "program": "dft", "known_error": "In our tests on 54 crystals with direct gaps over 1.2 eV, it missed the refractive index measured below the gap by 3% on average, while Abbe numbers were about a quarter too high, and absorption near the edge was often only half the measured."}, "notes": ["If p, d or f levels of Hg and Te form a band edge, spin–orbit coupling mixes them, which can shrink the spread between polarisations.", "The onsets share the error of HSE06's gap. In our tests on 150 semiconductors to which it gave 1 to 4 eV, HSE06 missed the measured gap by 0.3 eV on average, and was up to about 1 eV too narrow in ionic ones.", "The remaining notes are on the crystal's structure and ground state.", "The gap in r²SCAN+rVV10 is typically 20 to 30% too narrow, by our tests."], "values": {"refractive_index_at_long_wavelengths": 2.22, "electronic_permittivity": 5.02, "refractive_index_at_589_nm": 2.57, "refractive_index_at_589_nm_by_polarisation": {"along c": 1.95, "perpendicular to the bc plane": 2.54, "along b": 3.2}, "birefringence_at_long_wavelengths": 0.646, "birefringence_at_589_nm": 1.25, "abbe_number": null, "onset_of_direct_absorption_at_1_per_μm_eV": 1.77, "onset_above_band_gap_eV": 0.03, "onset_of_direct_absorption_at_10_per_μm_eV": 2.38, "direct_absorption_at_589_nm_per_μm": 4.9, "efficiency_of_an_ideal_solar_cell_0.5_μm_thick_by_direct_absorption_percent": 26.9}, "structure": {"cell": {"a": 8.22, "b": 4.623, "c": 10.373, "beta": 106.4}, "sites": [["Rb", "2e", 0.1783, 0.25, 0.3945], ["Rb", "2e", 0.2188, 0.25, 0.9672], ["Hg", "2e", 0.5173, 0.25, 0.7405], ["Te", "2e", 0.6885, 0.25, 0.3028], ["S", "2e", 0.8211, 0.25, 0.8213]], "relaxed_in": "r²SCAN+rVV10", "starting_structure": "a calculated one from the Alexandria database"}, "ground_state": {"method": "r²SCAN+rVV10", "program": "dft", "energy_above_hull_meV_per_atom": 25, "magnetic_order": "none"}, "notes_on_the_results": {"notes": ["Every transition is moved up by 0.52 eV, which makes the least direct gap 1.74 eV, as in HSE06. That is also its band gap.", "The transition across r²SCAN+rVV10's least direct gap, at Γ, is allowed: its Kane energy 2|p|²/m is 2.57 eV, as a mean over polarisations.", "Some polarisation reaches 1 per μm at 1.74 eV, and at 2.81 eV all of them do, a spread of 1.07 eV. The first polarisation lies along b and the last along c, 90° apart.", "Up to 9 eV, the mean ε₂, smoothed by 0.1 eV, has peaks of 3.4 at 2.5 eV, 5.9 at 4.7 eV, 4.6 at 5.3 eV and 4.4 at 7.5 eV.", "Light of 589 nm lies above the direct gap, so the index there is the real part of a complex one, which we haven't tested and which can change fast with the wavelength. The mean index doesn't rise from 656 nm to 486, where it is 2.55 and 2.38, so it has no Abbe number.", "The mean indices, the absorption, its onsets and the efficiency are from n and k averaged over the three principal polarisations, whose permittivities are the eigenvalues of the complex tensor. The electronic permittivity is the mean of those eigenvalues in the static limit, and so needn't be the mean index squared. At 589 nm the three polarisations have indices of 1.95, 2.54 and 3.20, and coefficients 4πk/λ of 0.07, 0.19 and 14 per μm. The onsets that are given for single polarisations are for linear ones, which needn't be these. Where the polarisations differ much, a real film or powder can be far from their mean, depending on its grains' size and orientation.", "Sunlight (AM1.5G) offers 21.3 mA/cm² above the band gap of 1.74 eV, of which a film 500 nm thick on a mirror, with no reflection at its front, absorbs 20.3. With only the radiative loss of a perfect absorber with that gap, a film's efficiency would be 26.9%."]}, "run_times": {"this_property": ["HSE06 single point with band energies (10 atoms, 50 k-points, bands at 3 k-points): 17 s on 32 vCPUs (AMD EPYC).", "r²SCAN+rVV10 single point with independent-particle optics (10 atoms, 48 k-points, 24-point k-mesh for the optics, 124 bands, k·p interpolation between the k-points): 65 s on 4 vCPUs (Intel Xeon).", "r²SCAN+rVV10 single point with independent-particle optics (10 atoms, 48 k-points, 1 k-point for the optics, 18 empty bands): 35 s on 4 vCPUs (Intel Xeon).", "Together these used 16 vCPU-minutes."]}}